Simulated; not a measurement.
{"formula": "Cr2(PO4)Br", "space_group": "P2_1/c", "property": "band gap", "method": {"name": "HSE06, without phonons or spin–orbit coupling", "program": "dft", "known_error": "In our tests on 44 magnetic insulators of 3d metals, HSE06 missed the measured gap, mostly an edge of absorption, by 0.7 eV on average, and was usually too wide."}, "notes": ["Whether the gap is direct is judged in the zone of the magnetic cell, which is twice as large as the crystal's primitive cell and folds its bands.", "Excitations within a partly filled d shell can absorb light far below this gap.", "The remaining notes are on the crystal's structure and ground state.", "r²SCAN+U can choose the wrong magnetic order, or give one to a crystal that really has none."], "values": {"band_gap_eV": 3.56, "gap_type": "indirect, but nearly direct", "least_direct_gap_eV": 3.58, "sizes_of_the_largest_moments_within_atomic_spheres_μB": {"Cr": 3.14}}, "structure": {"cell": {"a": 6.405, "b": 11.63, "c": 6.228, "beta": 90.7}, "sites": [["Cr", "4e", 0.031, 0.103, 0.1529], ["Cr", "4e", 0.3569, 0.6125, 0.9952], ["P", "4e", 0.1435, 0.1284, 0.634], ["O", "4e", 0.0418, 0.6164, 0.0298], ["O", "4e", 0.0853, 0.0612, 0.8396], ["O", "4e", 0.189, 0.2519, 0.6813], ["O", "4e", 0.3346, 0.0665, 0.5311], ["Br", "4e", 0.3742, 0.6658, 0.5018]], "relaxed_in": "r²SCAN+U (U = 1 eV on Cr)", "starting_structure": "a calculated one from the Materials Project"}, "ground_state": {"method": "r²SCAN+U", "program": "dft", "energy_above_hull_meV_per_atom": 12, "band_gap_eV": 1.95, "magnetic_order": "antiferromagnetic"}, "run_times": {"this_property": ["HSE06 single point with band energies (64 atoms, 4 k-points, bands at 6 k-points, spin-polarised): 1.9 min on 32 vCPUs (AMD EPYC)."]}}